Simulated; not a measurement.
{"formula": "AgCoRuF6", "space_group": "P-31c", "property": "orbital make-up of the electronic states", "method": {"name": "r²SCAN+U (U = 2.3 eV on Co), with Löwdin's projections of the states", "program": "our DFT code", "known_error": "In our tests on eleven compounds of Cr to Ni, VASP's U, which acts on other orbitals than our DFT code's, gave the d states 1 to 9 points more of the valence edge, in one made the lowest empty state another band's, and moved the d states' centre up by up to 0.4 eV and the anion's p down by up to 0.6 in the five where those were compared, while another choice of orbitals often changes a share by 10 to 60% of itself."}, "notes": ["Our DFT code projects the states on free atoms' orbitals, made orthogonal by Löwdin's method, and our own script averages over energy, so counts and shares are approximate.", "A shell's centre is the mean energy of the middle 80% of its filled states, over all its element's atoms, and its marks are the means around their 10% and 90% points. Its count includes its share of the bonds, so a formally empty shell has one too.", "What a shell has below the lowest energy that is counted, as in the 2s bands of N, O and F, is left out, so its count can be short.", "Energies are from the valence-band top, and states are counted down to −12 eV. A shell may have gaps between its marks, so its centre is a mean and needn't be a level. Weight in a distant band can pull a mark far out, and the centre too.", "The U lowers the filled states of the shell that it acts on and raises the empty ones, so these figures depend on its size.", "The shares of the highest filled and the lowest empty state are means over any states that are degenerate with them. Those within 0.3 eV can differ, since a flatter band nearby can outweigh that state.", "The rest of the states lies in shells that aren't named, such as most elements' outer s, or in no orbital, as between the atoms. Most metals' empty p shells aren't projected on, so their neighbours' counts and shares take in part of that weight.", "The remaining notes are on the crystal's structure and ground state.", "r²SCAN+U can choose the wrong magnetic order, or give one to a crystal that really has none."], "caution": "The crystal's structure or ground state is in some doubt; see the notes after the results.", "values": {"filled_shells": {"Ag 4d": {"electrons_per_atom": 9.9, "centre_eV": -1.6, "lower_mark_eV": -2.7, "upper_mark_eV": -1.1}, "Co 3d": {"electrons_per_atom": 7.1, "centre_eV": -3.67, "lower_mark_eV": -6.9, "upper_mark_eV": -1.7}, "Ru 4d": {"electrons_per_atom": 6.0, "centre_eV": -2.31, "lower_mark_eV": -7.1, "upper_mark_eV": -0.1}, "F 2p": {"electrons_per_atom": 5.6, "centre_eV": -5.59, "lower_mark_eV": -7.1, "upper_mark_eV": -3.5}}, "shares_within_0.3_eV_of_the_valence_band_top_percent": {"Ru 4d": 76, "F 2p": 18, "Ag 4d": 4, "Co 3d": 1, "the rest": 2}, "shares_within_0.3_eV_of_the_conduction_band_bottom_percent": {"Ru 4d": 85, "F 2p": 12, "Co 3d": 1, "the rest": 2}, "shares_of_the_highest_filled_state_percent": {"Ru 4d": 72, "F 2p": 19, "Ag 4d": 6, "Co 3d": 1, "the rest": 1}, "shares_of_the_lowest_empty_state_percent": {"Ru 4d": 87, "F 2p": 9, "Co 3d": 1, "the rest": 3}}, "structure": {"cell": {"a": 5.383, "c": 10.25}, "sites": [["Ag", "2b", 0, 0, 0], ["Co", "2c", "1/3", "2/3", 0.25], ["Ru", "2d", "2/3", "1/3", 0.25], ["F", "12i", 0.0063, 0.3577, 0.6477]], "relaxed_in": "r²SCAN+U (U = 2.3 eV on Co)", "starting_structure": "a calculated one from the Alexandria database"}, "ground_state": {"method": "r²SCAN+U", "program": "our DFT code", "energy_above_hull_meV_per_atom": 56, "magnetic_order": "antiferromagnetic", "kind_of_order_is_decided_in_this_method": false}, "notes_on_the_results": {"notes": ["The remaining notes are on the crystal's structure and ground state.", "The magnetic order is undecided, since the lowest states are too close to rank with confidence.", "The gap depends on the order: in r²SCAN+U and on the same k-points, another state, with a net moment of 4.0 μB per formula unit, has a gap that is 0.06 eV narrower.", "The electrons with a U may settle in several states, and this is the lowest that a search found in this cell.", "The crystal has moments on Ru, which has no U, and in our tests on such compounds the gap in r²SCAN+U was typically a third of HSE06's.", "The ground state leaves out spin–orbit coupling, which is strong on Ru, and can change or remove the moments, and with them the order and any gap."]}, "run_times": {"this_property": ["Our DFT code, r²SCAN+U single point with density of states (18 atoms, 147 k-points, 864-point k-mesh for the density of states, spin-polarised): 76 s on 16 vCPUs (AMD EPYC)."]}}